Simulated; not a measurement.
{"formula": "YCr3(BO3)4", "space_group": "R32", "property": "piezoelectric response", "method": {"name": "r²SCAN+U (U = 1 eV on Cr), from the Berry phases and stresses of strained cells, the Born charges and the vibrations at Γ, at 0 K, with those charges from Berry phases, and with the electronic permittivity in HSE06, in its magnetic order", "program": "dft", "known_error": "In our tests of r²SCAN on three crystals like wurtzite, d₃₃ was 2 to 20% from the measured one, and a soft crystal's coefficients, or those whose electrons' and atoms' parts largely cancel, can be much further off; none of those tests was on a magnet."}, "notes": ["Perturbation theory here doesn't take r²SCAN with spin, so the electronic permittivity, on which k² and g rest in part, is HSE06's. In our tests HSE06's electronic permittivity was 5% below the measured one in MnO, and 7 to 25% below PBEsol+U's in four oxides.", "The coefficients are the independent ones of one domain, in Voigt's notation, with x along a and y in the plane of a and b. e is for a held strain, and d for a free crystal. Both change sign in the inverted crystal.", "The remaining notes are on the crystal's structure and ground state.", "In our tests on oxides, the gap in r²SCAN with a U missed measured ones by 0.5 eV on average, and was about as often too wide as too narrow.", "r²SCAN+U can choose the wrong magnetic order, or give one to a crystal that really has none."], "structure": {"cell": {"a": 9.474, "c": 7.484}, "sites": [["Y", "3a", 0, 0, 0], ["Cr", "9d", 0.5547, 0, 0], ["B", "3b", 0, 0, 0.5], ["B", "9e", 0.4441, 0, 0.5], ["O", "9e", 0.5897, 0, 0.5], ["O", "9e", 0.8549, 0, 0.5], ["O", "18f", 0.0283, 0.2134, 0.1814]], "relaxed_in": "r²SCAN+U (U = 1 eV on Cr)", "starting_structure": "a guess, made by putting other elements into a known structure and scaling its cell"}, "values": {"largest_longitudinal_e_C_per_m2": 0.64, "largest_longitudinal_d_pC_per_N": 5.7, "largest_shear_d_pC_per_N": 14.3, "size_of_hydrostatic_d_pC_per_N": 0.0, "largest_longitudinal_g_mV_m_per_N": 57.3, "largest_thickness_coupling_k2_percent": 1.2, "largest_shear_thickness_coupling_k2_percent": 7.3, "largest_clamped_film_e31f_C_per_m2": 1.12, "largest_harvesting_figure_GPa": 14.2, "e_C_per_m2": {"e11": 0.64, "e14": -0.34}, "d_pC_per_N": {"d11": 5.7, "d14": -12.1}, "elastic_constants_GPa": {"C11": 383, "C12": 177, "C13": 117, "C33": 234, "C44": 67.7, "C14": 42.9}}, "ground_state": {"method": "r²SCAN+U", "program": "dft", "energy_above_hull_meV_per_atom": 14, "magnetic_order": "ferromagnetic"}, "notes_on_the_results": {"notes": ["The longitudinal e is largest in size along a, at +0.64 C/m². Of that, −0.29 comes from the electrons with the atoms held, and +0.93 from the atoms' shifts, to which the vibration at 109 cm⁻¹ (59% Y, 27% O and 12% Cr, by kinetic energy) gives +0.66.", "A plate's most nearly longitudinal thickness vibration has a coupling k² of up to 1.2%, with the plate's normal along a. Along it, the static permittivity with the cell held is 9.9, and the stiffness against stretching is 383 GPa. A shear thickness vibration's k² is up to 7.3%, with the normal along (x, y, z) = (0.00, −0.87, 0.50). Its motion is along (x, y, z) = (1.00, 0.00, 0.00), with an e of 0.63 C/m² in size and a stiffness at zero field of 57.0 GPa. The static permittivity along that normal is 10.0.", "In a film that its substrate holds in the plane, the transverse coefficient e₃₁,f, which is the charge on its faces for a stretch in the plane, is up to 1.12 C/m² in size, with the film's normal along a. With that normal, e₃₁,f is −1.12 C/m² for a stretch along (x, y, z) = (0.00, 0.91, 0.40), against −0.02 for one across that. Of the −1.12, +0.40 comes from the electrons with the atoms held, and −1.52 from the atoms' shifts, to which the vibration at 109 cm⁻¹ (59% Y, 27% O and 12% Cr, by kinetic energy) gives −1.15. The harvesting figure e₃₁,f²/ε is up to 14.2 GPa, with the normal along a, where the film's relative permittivity is 10.0.", "In size, the largest longitudinal d is 5.7 pC/N, along a. The largest voltage coefficient g of a plate with electrodes on its faces, which is d over the free crystal's permittivity, both along its normal, is 57.3 mV m/N, along a. The largest shear coefficient of any cut is 14.3 pC/N in size, with the field along (x, y, z) = (0.00, 0.93, 0.37), and the shear in the plane normal to the field. The crystal isn't polar, so an equal pressure on all sides gives no polarisation.", "For comparison, the crystal was relaxed again and calculated wholly in PBEsol, with a U of 2.8 eV on Cr. Its volume there is 0.6% smaller. Its gap on the k-mesh is then 2.72 eV. That gives a largest longitudinal e of 0.62 C/m² and d of 6.4 pC/N. That relaxation, and any run in PBEsol with phonons or Berry phases, count in this record's times, but not in its values."]}, "run_times": {"this_property": ["r²SCAN+U finite-difference Γ-point phonons with their ground state (20 atoms, 54 k-points, spin-polarised): 3.2 min on 16 vCPUs (Intel Xeon).", "r²SCAN+U single point with Berry-phase polarisation, 14 runs (20 atoms, 4×4×4 k-mesh, spin-polarised): 16 to 43 s each on 4 vCPUs, summing to 7.6 min.", "r²SCAN+U single point with Berry-phase polarisation, 16 runs (20 atoms, 4×4×4 k-mesh, spin-polarised): 13 to 32 s each on 16 vCPUs, summing to 5.0 min.", "HSE06 single point (20 atoms, 3×3×3 k-mesh, spin-polarised): 42 s on 16 vCPUs (Intel Xeon).", "HSE06 DFPT permittivity and Born charges with their ground state (20 atoms, 3×3×3 k-mesh, further k-points of its own for the field's response, spin-polarised): 3.1 min on 32 vCPUs (Intel Xeon).", "PBEsol+U single point, 2 runs (20 atoms, spin-polarised): 16 s (54 k-points) and 28 s (6×6×6 k-mesh) on 4 vCPUs (AMD EPYC).", "PBEsol+U relaxation (20 atoms, 54 k-points, spin-polarised, 6 steps): 21 s on 4 vCPUs (AMD EPYC).", "PBEsol+U single point with band energies (20 atoms, 6×6×6 k-mesh, bands at 63 k-points, spin-polarised): 27 s on 16 vCPUs (Intel Xeon).", "PBEsol+U single point with band energies (20 atoms, 6×6×6 k-mesh, bands at 9 k-points, spin-polarised): 33 s on 4 vCPUs (AMD EPYC).", "PBEsol+U DFPT Γ-point phonons, permittivity and Born charges with their ground state (20 atoms, 100 k-points, further k-points of its own for the field's response, spin-polarised): 2.9 min on 16 vCPUs (Intel Xeon).", "PBEsol+U single point with Berry-phase polarisation, 5 runs (20 atoms, 4×4×4 k-mesh, spin-polarised): 12 to 20 s each on 4 vCPUs (AMD EPYC), summing to 86 s.", "Together these used 5.6 vCPU-hours."]}}